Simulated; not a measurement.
{"property": "capture of carriers at a defect's level", "host": "SiGe, ordered as zinc blende (the real alloy is random)", "formula": "SiGe", "space_group": "F-43m", "defect": "a vacancy of Ge next to a vacancy of Ge", "symbol": "v_Ge–v_Ge", "level": "(0/-1)", "series": ["Capture at the levels of v_Ge–v_Ge in SiGe, ordered as zinc blende (the real alloy is random)", "Capture at the (0/-1) level of v_Ge in SiGe, ordered as zinc blende (the real alloy is random), alone and with a neighbouring defect"], "method": "Every value is calculated by DFT, and not measured, in our plane-wave PAW DFT code. Each is under its method's name: the screened hybrid HSE06; DD-r²SCAN, which is r²SCAN with a share of 1/ε∞ = 0.081 of unscreened exact exchange; the middle-range hybrid HISS; or plain r²SCAN, whose gap is too narrow. The cell has 216 sites, on r²SCAN's lattice, with a shifted 2×2×2 k-mesh and smooth cutoffs centred on 360 eV (HSE06 and HISS) and 390 eV (DD-r²SCAN and r²SCAN). The defect's runs and the band edges take large frozen cores for Ge. Each charge's start came from a search of many sites, shapes and spins in r²SCAN and HSE06, on an earlier build. HSE06 relaxed those starts. To find two states that a downhill path joins, one charge's structure is then given the other charge and relaxed. Each method relaxed both states at those spins, and followed each along the line through the minima, with closed shells kept unpolarised. Lower electronic states were searched for at both minima's structures, and not at the other points. The points take a looser SCF tolerance than the default, which moved a test's energy by under 0.2 meV. Where the carrier leaves its orbital on the defect, the difference of the two curves is extended as a straight line. Levels have Kumagai and Oba's correction (Phys. Rev. B 89, 195205), and count from that method's own band edges. Cross-sections follow Alkauskas, Yan and Van de Walle (Phys. Rev. B 90, 075202), on each method's anharmonic curves. All take HSE06's electron–phonon coupling with the bands within 26 meV of the edge, uncorrected for the cell's charge, and a point charge's Sommerfeld factor at HSE06's harmonic mean mass. That analysis is by our own code. There is no spin–orbit coupling, dispersion term, vibrational entropy or narrowing of the gap by vibrations.", "lab_check": {"result": "This kind missed most of the marks that were set before it was compared with measurements. Only its levels passed. The figures are HSE06's, mostly for Si, Ge and GaN, and no gate oxide or silicon nitride was checked.", "levels": "Passed in HSE06 and DD-r²SCAN, and missed in the other two. 55 of 57 were found, and missed by 0.13 eV on average (10% of the gap), and by up to 0.67. DD-r²SCAN's missed by 0.13, HISS's by 0.18 and r²SCAN's by 0.28. Differences within a host missed by 0.14 eV, which is 90% of their mean size, though those over 0.2 eV had the right sign in 93% of pairs. The only three in oxides (Ga₂O₃ and ZnO) were all about 0.4 eV too shallow (34 to 71% of their depth). HSE06's gaps of GaN and AlN are 8% too narrow, and the other hybrids' 5 to 16% too wide. Oxides' gaps may be further off.", "relaxation_energies": "Missed. 20 were too large by 0.17 eV on average (53% of the measured mean), as an offset and not a factor, and the other hybrids' were larger still. In GaN about 0.07 eV of that comes from how the measured ones are defined. Changes within a host were good to 28%, and those over 0.1 eV had the right sign in 96% of pairs. Ten phonon energies were 37% too low, largely as they leave out the ions beyond the cell.", "light": "Missed. All 16 energies were too low, by 0.45 eV on average (17%; DD-r²SCAN's missed by 12% and HISS's by 11%) and by up to 1.3 in ZnO, though changes over 0.2 eV within a host all had the right sign. Ten widths in GaN were within 11% on average, but their order was unreliable.", "cross_sections": "Missed badly. 30 of 44 got a value. The 16 that release under three times their relaxation energy were off by a median factor of 10, and by up to 10⁵. The other 14 were off by a median factor of about 6,000, and by up to 10¹⁰ or more, nearly all too low, as were all 7 at attractive centres.", "barriers": "Missed. The cross-sections' own had a value for only 11, which missed by 0.02 eV on average, or as much as their size. Of the 16 classical barriers on the curves, 8 were under 0.1 eV, and the rest were 0.12 to 2.3 eV. So a high barrier or a small cross-section here doesn't show that the real capture is slow."}, "known_error": "A random sample, of 69 levels of 25 defects, was repeated in HSE06 in a cell about twice as large, at one k-point. In gaps over 2 eV the levels moved by 0.3% of the gap on average, the relaxation energies by 1.5% of their mean and the barriers by 5% of theirs. In narrower gaps those were 1.3%, 7% and 27%, the last mostly in a few cases. Cross-sections typically moved under twofold, but at worst by over 10⁵ (in Ge). By the later, fuller set of those repeats, about one in nine distances between the minima, and one in seven Huang–Rhys factors, moved by 10% or more. Searching 26 crossings in all coordinates changed their barriers by about 20% of their mean, and lowered 5 by over 0.1 eV. In a small cell, VASP's HSE06 repeated 172 sums of the two relaxation energies to 0.3% of their mean in the wider gaps, and to 0.5% in the narrower. In one more it ended in another electronic state, and was 55% higher. A barrier that rests on an extended curve is rough. Searching 61 defects again, with three times the random moves, found a lower state at 7 of their 183 stable charges (4%).", "definitions": "Q is the mass-weighted distance along the straight line from the higher charge's minimum (x = 0) to the lower's (x = 1). A charge's relaxation energy is its energy at the other's structure above its own minimum. Its phonon energy is from the cell's curvature along Q about that minimum, and its Huang–Rhys factor counts the phonons in its relaxation. A barrier on the curves is the least classical energy at which the two states meet, with the carrier at its band's edge. Tunnelling or a crossing off the line can make a real activation energy far lower, and a repulsive centre's field adds to it. Marcus's is (released − λ)²/4λ, for the mean relaxation energy λ, where the two are within twofold. A capture is inverted if it releases more than the final charge's relaxation energy. Light's energies are vertical ones, between the level and that band's edge. They're given where they lie in the gap and both charges keep the carrier on the defect, and don't show that it glows. A width is at half height, for a Gaussian. It takes one vibration along the line for all those in the cell, and so is narrower than they would give wherever soft and stiff ones both take part. A cross-section is for direct capture by many phonons alone, into one final structure, and is the coefficient over √(3kT/m), with the density-of-states mass. It leaves out capture through excited or hydrogen-like states, other vibrations, Auger capture and light, so a real one can be far larger. The carrier is taken to be in its band, though many oxides trap holes by themselves. A host's atom between the sites, with an empty site beside it, has sometimes just swung aside by about 1 Å, with its bonds whole. A small v is a vacancy.", "notes_with_values_in_HSE06_unless_they_name_another_method": ["Some of these results are doubtful; see the notes after them."], "band_gap_eV": {"HSE06": 1.09, "DD-r²SCAN": 1.1, "HISS": 1.35, "r²SCAN": 0.77}, "level_above_valence_band_eV": {"HSE06": 0.37, "DD-r²SCAN": 0.4, "HISS": 0.65, "r²SCAN": 0.22}, "distance_between_the_minima_u½Å": {"HSE06": 2.36, "DD-r²SCAN": 2.39, "HISS": 2.49, "r²SCAN": 2.11}, "longest_move_of_an_atom_Å": {"HSE06": 0.29, "DD-r²SCAN": 0.3, "HISS": 0.33, "r²SCAN": 0.25}, "states": [{"charge": 0, "net_spin_μB": 0, "structure_in_HSE06": "One Si lies between the sites, with 2 Si at 2.34 to 2.52 Å and 2 Ge at 2.44 to 2.50 Å. One Si lies between the sites, with 3 Si at 2.34 to 2.50 Å and 1 Ge at 2.61 Å. A 4-fold site of Si is empty, 1.06 Å from the Si and 2.30 Å from the Si. A 4-fold site of Si is empty, 4.52 Å from the Si and 3.01 Å from the Si. A 4-fold site of Ge is empty, 1.71 Å from the Si and 1.70 Å from the Si. A 4-fold site of Ge is empty, 4.72 Å from the Si and 2.57 Å from the Si. Those two atoms are 2.34 Å apart. Of the host's other atoms, these have drawn together: Ge–Ge from 3.92 to 2.77 Å and Si–Si from 3.92 to 2.62 Å.", "relaxation_energy_eV": {"HSE06": 0.15, "DD-r²SCAN": 0.16, "HISS": 0.24, "r²SCAN": 0.09}, "phonon_energy_meV": {"HSE06": 16, "DD-r²SCAN": 17, "HISS": 19, "r²SCAN": 15}, "Huang_Rhys_factor": {"HSE06": 9.0, "DD-r²SCAN": 9.6, "HISS": 13.0, "r²SCAN": 5.9}}, {"charge": -1, "net_spin_μB": 1, "structure_in_HSE06": "One Si lies between the sites, with 2 Si at 2.37 to 2.53 Å and 2 Ge at 2.44 to 2.51 Å. One Si lies between the sites, with 3 Si at 2.37 to 2.51 Å and 1 Ge at 2.59 Å. A 4-fold site of Si is empty, 1.04 Å from the Si and 2.38 Å from the Si. A 4-fold site of Si is empty, 4.47 Å from the Si and 2.97 Å from the Si. A 4-fold site of Ge is empty, 1.67 Å from the Si and 1.76 Å from the Si. A 4-fold site of Ge is empty, 4.66 Å from the Si and 2.49 Å from the Si. Those two atoms are 2.37 Å apart. Of the host's other atoms, these have drawn together: Ge–Ge from 3.92 to 2.75 Å and Si–Si from 3.92 to 2.59 Å.", "relaxation_energy_eV": {"HSE06": 0.21, "DD-r²SCAN": 0.21, "HISS": 0.27, "r²SCAN": 0.14}, "phonon_energy_meV": {"HSE06": 19, "DD-r²SCAN": 19, "HISS": 21, "r²SCAN": 18}, "Huang_Rhys_factor": {"HSE06": 11.0, "DD-r²SCAN": 11.0, "HISS": 13.0, "r²SCAN": 8.0}}], "electron_capture": {"reaction": "v_Ge–v_Ge(0) + e⁻ → v_Ge–v_Ge(-1)", "centre": "neutral", "energy_released_eV": {"HSE06": 0.72, "DD-r²SCAN": 0.69, "HISS": 0.7, "r²SCAN": 0.56}, "barrier_rests_on_an_extended_curve_in": "HSE06, DD-r²SCAN, HISS and r²SCAN", "barrier_on_the_curves_eV": {"HSE06": 0.37, "DD-r²SCAN": 0.4, "HISS": 0.21, "r²SCAN": "0.1 to 0.4, by whether the extension is straight or follows the carrier's eigenvalue, whose 0.1 is usually the nearer"}, "Marcus's_barrier_eV": {"HSE06": 0.42, "DD-r²SCAN": 0.36, "HISS": 0.19, "r²SCAN": 0.43}, "emitted_light_eV": {"HSE06": 0.51, "DD-r²SCAN": 0.49, "HISS": 0.43, "r²SCAN": 0.42}, "its_width_at_0_K_eV": {"HSE06": 0.13, "DD-r²SCAN": 0.12, "HISS": 0.15, "r²SCAN": 0.1}, "absorbed_light_that_frees_the_carrier_eV": {"HSE06": 0.86, "DD-r²SCAN": 0.85, "HISS": 0.94, "r²SCAN": 0.64}, "doubts_on_the_cross_section": "In HSE06 the capture releases over three times its relaxation energy, where one vibration gives far too little, and other routes usually take over.", "direct_multiphonon_cross_section_at_300_K_cm²": {"HSE06": 6.7e-20, "DD-r²SCAN": 3.4e-20, "HISS": 8.5e-18}, "its_range_among_the_hybrids_in_decades": 2.4, "in_HSE06": {"coupling_eV_per_u½Å": 0.0084, "coupling_taken_at": "v_Ge–v_Ge(-1)", "Sommerfeld_factor_at_300_K": 1.0, "coefficient_at_300_K_cm³_per_s": 1.4e-12, "cross_section_cm²": {"150 K": 1.2e-22, "450 K": 1.7e-18}, "its_activation_energy_near_300_K_eV": 0.23}}, "hole_capture": {"reaction": "v_Ge–v_Ge(-1) + h⁺ → v_Ge–v_Ge(0)", "centre": "attractive", "energy_released_eV": {"HSE06": 0.37, "DD-r²SCAN": 0.4, "HISS": 0.65, "r²SCAN": 0.22}, "barrier_rests_on_an_extended_curve_in": "HSE06, DD-r²SCAN, HISS and r²SCAN", "barrier_on_the_curves_eV": {"HSE06": 0.2, "DD-r²SCAN": 0.2, "HISS": 0.26, "r²SCAN": 0.12}, "Marcus's_barrier_eV": {"HSE06": 0.06, "DD-r²SCAN": 0.07, "HISS": 0.15, "r²SCAN": 0.02}, "emitted_light_eV": {"HSE06": 0.23, "DD-r²SCAN": 0.24, "HISS": 0.41, "r²SCAN": 0.13}, "its_width_at_0_K_eV": {"HSE06": 0.08, "DD-r²SCAN": 0.09, "HISS": 0.14, "r²SCAN": 0.06}, "absorbed_light_that_frees_the_carrier_eV": {"HSE06": 0.58, "DD-r²SCAN": 0.61, "HISS": 0.92, "r²SCAN": 0.36}, "doubts_on_the_cross_section": "An attractive centre often captures much faster through its hydrogen-like states.", "direct_multiphonon_cross_section_at_300_K_cm²": {"HSE06": 3.8e-15, "DD-r²SCAN": 3.8e-15, "HISS": 3.6e-16, "r²SCAN": 4.3e-14}, "its_range_among_the_hybrids_in_decades": 1.0, "in_HSE06": {"coupling_eV_per_u½Å": 0.035, "coupling_taken_at": "v_Ge–v_Ge(0)", "Sommerfeld_factor_at_300_K": 5.4, "coefficient_at_300_K_cm³_per_s": 6.6e-08, "cross_section_cm²": {"150 K": 6e-16, "450 K": 1.1e-14}, "its_activation_energy_near_300_K_eV": 0.07}}, "agreement_between_methods": {"the_level_lies": {"in the gap's lower half": "HSE06, DD-r²SCAN, HISS and r²SCAN"}, "the_lower_barrier_on_the_curves_is": {"the hole's": "HSE06 and DD-r²SCAN", "the electron's": "HISS"}, "the_electron's_capture_is": {"inverted": "HSE06, DD-r²SCAN, HISS and r²SCAN"}, "the_hole's_capture_is": {"inverted": "HSE06, DD-r²SCAN, HISS and r²SCAN"}, "range_of_λ_among_the_hybrids_as_percent_of_its_mean": 40}, "atoms_in_HSE06": {"orbital_that_takes_the_carrier": "By Löwdin's projections at x = 0.5 and one k-point, which can make like atoms differ, it has 45% on Si7 (mostly p), and 13% on the half of the atoms that is furthest from the defect.", "bonds_and_near_distances_that_change_most_Å_from_0_to_-1": ["Si7–Si3 3.628 → 3.397", "Si7–Si4 3.824 → 3.598", "Si1–Si3 4.048 → 4.007", "Si7–Ge6 2.398 → 2.435", "Ge7–Si7 2.382 → 2.414", "Si4–Si3 2.621 → 2.589", "Si2–Si3 2.434 → 2.405", "Si1–Si2 2.341 → 2.366", "Ge2–Ge1 2.768 → 2.747"], "columns": "atom | place at x = 0, in Å from the defect's middle | move to x = 1, in Å | moments at x = 0 and 1, in μB", "nearest_atoms": ["Si1 | -0.13 -0.99 1.80 | 0.01 0.02 -0.06 | -0.01 0.00", "Si2 | 0.08 -0.45 -0.47 | 0.00 0.03 -0.08 | -0.02 0.01", "Si3 | -1.96 0.29 -1.57 | -0.02 0.02 0.01 | -0.03 0.01", "Ge1 | 1.93 1.39 -0.41 | -0.01 0.01 -0.02 | 0.01 0.03", "Si4 | -2.10 2.11 -3.46 | 0.01 -0.01 0.02 | -0.01 0.01", "Ge2 | 2.15 3.51 -2.18 | 0.01 -0.01 -0.01 | 0.02 0.02", "Si5 | -1.82 -2.85 1.94 | 0.01 0.01 -0.02 | 0.00 0.00", "Ge3 | 1.90 -1.76 3.03 | -0.01 0.01 -0.02 | 0.00 0.00", "Si6 | 0.77 -2.76 -1.12 | 0.02 0.01 -0.04 | 0.00 0.00", "Ge4 | -0.68 3.81 0.39 | 0.00 -0.02 -0.02 | 0.41 0.41", "Ge5 | -0.81 0.94 3.12 | 0.00 0.00 -0.02 | 0.00 0.00", "Si7 | 0.79 -0.36 -3.85 | -0.14 0.15 0.21 | -0.42 0.03", "Ge6 | -0.65 -1.70 -5.21 | 0.07 0.05 0.06 | -0.04 0.00", "Ge7 | 2.15 1.05 -5.21 | -0.04 -0.07 0.05 | -0.04 0.00"]}, "curves_in_HSE06": {"columns": "x | Q in u½Å | the cell's energy in eV above its own minimum, of v_Ge–v_Ge(0) | of v_Ge–v_Ge(-1). Brackets mark a point that the curve leaves out, as one charge's electrons are changing their state there or before it, and a dash one that wasn't obtained.", "points": ["-3.89 | -9.19 | 2.318 | –", "-2.86 | -6.77 | 1.279 | (1.719)", "-1.84 | -4.35 | 0.576 | (0.992)", "-0.92 | -2.18 | 0.151 | (0.515)", "0.00 | 0.00 | 0.000 | 0.206", "0.25 | 0.59 | 0.010 | 0.123", "0.50 | 1.18 | 0.040 | 0.057", "0.75 | 1.77 | 0.086 | 0.015", "1.00 | 2.36 | 0.145 | 0.000", "1.78 | 4.20 | (0.404) | 0.154", "2.52 | 5.97 | – | 0.606", "3.31 | 7.81 | – | 1.393", "4.16 | 9.82 | – | 2.604"]}, "host_crystal": {"primitive_cell_Å": ["2.7734 -2.7734 0.0000", "-2.7734 0.0000 -2.7734", "2.7734 2.7734 0.0000"], "supercell_matrix": [[3, 6, 3], [3, 0, 3], [3, 0, -3]], "nearest_image_Å": 16.6, "means_over_directions_in_HSE06": {"optical_permittivity": 12.37, "static_permittivity": 12.4}, "masses_of_one_band_and_valley_in_HSE06": {"electron": {"density_of_states": 0.33, "harmonic_mean": 0.26}, "hole": {"density_of_states": 0.46, "harmonic_mean": 0.16}}}, "notes_on_the_results": {"notes_with_values_in_HSE06_unless_they_name_another_method": ["The search for starts, in HSE06 or r²SCAN, met a state well under its own lowest v_Ge–v_Ge(0), at this charge or another, in which the host had rearranged further or another defect had formed. That state wasn't taken as a start.", "In the search for starts v_Ge–v_Ge(0) had another spin within 0.1 eV, so its spin is undecided.", "v_Ge–v_Ge(0) has opposed moments, and may be a broken-symmetry stand-in for its true spin state.", "The search for starts, in HSE06 or r²SCAN, met a state well under its own lowest v_Ge–v_Ge(-1), at this charge or another, in which the host had rearranged further or another defect had formed. That state wasn't taken as a start.", "In HSE06, DD-r²SCAN, HISS and r²SCAN v_Ge–v_Ge(-1) changes its electronic state on the way to the conduction band, probably as its remaining hole hops to the carrier's atom. Its curve is extended from before that change."]}, "run_times": ["HSE06 relaxation and search for lower electronic states in our DFT code, 3 runs (214 atoms): 39 to 63 s each on one H100.", "HSE06 in our DFT code: both charges' relaxations, the points of both curves, and the searches for lower electronic states (214 atoms): 431 s on one H100.", "HSE06 relaxation of the perfect supercell, and band edges in the primitive cell, in our DFT code (216 atoms): 20 s on one H200.", "HSE06 electron–phonon couplings with the band edges in our DFT code (214 atoms): 365 s on one H100.", "DD-r²SCAN in our DFT code: both charges' relaxations, the points of both curves, and the searches for lower electronic states (214 atoms): 623 s on one H100.", "DD-r²SCAN relaxation of the perfect supercell, and band edges in the primitive cell, in our DFT code (216 atoms): 28 s on one H200.", "HISS in our DFT code: both charges' relaxations, the points of both curves, and the searches for lower electronic states (214 atoms): 414 s on one H100.", "HISS relaxation of the perfect supercell, and band edges in the primitive cell, in our DFT code (216 atoms): 24 s on one H200.", "r²SCAN in our DFT code: both charges' relaxations, the points of both curves, and the searches for lower electronic states (214 atoms): 4,083 s on 32 vCPUs (AMD EPYC 9755).", "r²SCAN relaxation of the perfect supercell, and band edges in the primitive cell, in our DFT code (216 atoms): 45 s on 32 vCPUs (AMD EPYC)."]}